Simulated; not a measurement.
{"formula": "Ga2(SeO4)3", "space_group": "R-3", "property": "refractive index and optical absorption", "method": {"name": "r²SCAN by independent particles, moved to HSE06's gap, without excitons, local fields, phonons or spin–orbit coupling", "program": "dft", "known_error": "In our tests on 54 crystals with direct gaps over 1.2 eV, it missed the refractive index measured below the gap by 3% on average, while Abbe numbers were about a quarter too high, and absorption near the edge was often only half the measured."}, "notes": ["The remaining notes are on the crystal's structure and ground state.", "The gap in r²SCAN is typically 20 to 30% too narrow, by our tests."], "values": {"refractive_index_at_long_wavelengths": 1.74, "electronic_permittivity": 3.01, "refractive_index_at_589_nm": 1.76, "birefringence_at_long_wavelengths": 0.003, "birefringence_at_589_nm": 0.003, "abbe_number": 45, "onset_of_direct_absorption_at_1_per_μm_eV": 5.55, "onset_above_band_gap_eV": 0.63, "onset_of_direct_absorption_at_10_per_μm_eV": 6.04, "direct_absorption_at_589_nm_per_μm": 0, "efficiency_of_an_ideal_solar_cell_0.5_μm_thick_by_direct_absorption_percent": 0.0}, "structure": {"cell": {"a": 8.386, "c": 22.788}, "sites": [["Ga", "6c", 0, 0, 0.1428], ["Ga", "6c", 0, 0, 0.3496], ["Se", "18f", 0.0022, 0.2894, 0.7489], ["O", "18f", 0.0151, 0.8088, 0.1874], ["O", "18f", 0.045, 0.1994, 0.0879], ["O", "18f", 0.0965, 0.221, 0.3985], ["O", "18f", 0.0994, 0.2216, 0.6995]], "relaxed_in": "r²SCAN", "starting_structure": "a calculated one from the Materials Cloud three-dimensional crystals database, as copied in the data set Massive Atomic Diversity"}, "ground_state": {"method": "r²SCAN", "program": "dft", "energy_above_hull_meV_per_atom": 0, "magnetic_order": "none"}, "notes_on_the_results": {"notes": ["Every transition is moved up by 1.29 eV, which makes the least direct gap 4.93 eV, as in HSE06. That is also its band gap, to within 0.02 eV.", "The transition across r²SCAN's least direct gap, at Γ, is forbidden or nearly so: its Kane energy 2|p|²/m is under 0.01 eV. The first transition at that point whose mean Kane energy is 1 eV or more lies 0.93 eV higher.", "Direct absorption that is under 1 per μm, but can still matter in a thick piece, begins at the least direct gap of 4.93 eV.", "Some polarisation reaches 1 per μm at 5.52 eV, and at 5.64 eV all of them do, a spread of 0.12 eV. By axis, it is first reached at 5.52 eV across c and 5.64 eV along c.", "Up to 12 eV, the mean ε₂, smoothed, has a peak of 2.6 at 7.3 eV.", "The onsets share the error of HSE06's gap. In our tests on crystals other than halides to which it gave 4 to 6 eV, HSE06 missed 14 measured band gaps by 0.4 eV on average, nearly always too narrow, and 28 edges of absorption by as much, either way."]}, "run_times": {"this_property": ["HSE06 single point with band energies (34 atoms, 16 k-points, bands at 3 k-points): 43 s on 16 vCPUs (AMD EPYC).", "r²SCAN single point with independent-particle optics, 2 runs (34 atoms, 50 k-points): 10 s (1 k-point for the optics, 58 empty bands) and 2.8 min (100 empty bands) on 16 vCPUs (AMD EPYC).", "Together these used 59 vCPU-minutes."]}}